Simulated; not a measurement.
{"formula": "La3OS3", "space_group": "Pnma", "property": "band gap", "method": {"name": "HSE06, without phonons or spin–orbit coupling", "program": "dft", "known_error": "We have no test on such magnets, and in our tests on 44 magnetic insulators of 3d metals HSE06 missed the measured gap by 0.7 eV on average."}, "notes": ["HSE06's band edges were sought on its k-mesh, at points where the ground state's bands lie at or near their edges, and where its own levels pointed to a narrower gap. So a place that symmetry doesn't fix is usually taken from those bands, and is only rough.", "Coordinates of k are in the reciprocal axes of the conventional cell.", "The remaining notes are on the crystal's structure and ground state.", "r²SCAN can choose the wrong magnetic order, or give one to a crystal that really has none."], "structure": {"cell": {"a": 11.89, "b": 4.118, "c": 13.247}, "sites": [["La", "4c", 0.033, 0.25, 0.1556], ["La", "4c", 0.1078, 0.25, 0.6097], ["La", "4c", 0.2435, 0.25, 0.8727], ["O", "4c", 0.0515, 0.25, 0.8035], ["S", "4c", 0.068, 0.25, 0.3878], ["S", "4c", 0.2708, 0.25, 0.216], ["S", "4c", 0.3529, 0.25, 0.5077]], "relaxed_in": "r²SCAN", "starting_structure": "a calculated one from the Alexandria database"}, "values": {"band_gap_eV": 0.19, "gap_type": "indirect", "valence_top_at": "near k = (0, 0.1, 0)", "conduction_bottom_at": "near k = (0.46, 0, 0.49)", "least_direct_gap_eV": 0.42, "least_direct_gap_at": "near k = (0.43, 0, 0.49)"}, "ground_state": {"method": "r²SCAN", "program": "dft", "energy_above_hull_meV_per_atom": 25, "band_gap_eV": 0.07, "magnetic_order": "antiferromagnetic"}, "run_times": {"this_property": ["HSE06 single point with band energies, 7 runs (28 atoms, 12 k-points, spin-polarised): from 3.2 min (bands at 8 k-points) to 7.5 min (bands at 15 k-points) on 32 vCPUs (Intel Xeon), summing to 45 min."]}}